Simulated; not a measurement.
{"property": "local vibrational modes of a defect", "host": "germanium", "formula": "Ge", "defect": "Sb on a site of Ge paired with an interstitial O", "symbol": "Sb_Ge–O_i", "charge": "+1", "space_group_of_the_host": "Fd-3m", "series": ["Local modes of an interstitial O paired with another defect, in germanium", "Local modes of Sb_Ge–O_i in germanium, by charge", "Local modes of Sb_Ge–O_i(+1) across hosts"], "method": "Every value is calculated by DFT, and not measured, in the plane-wave PAW program VASP 6.6.1, and is in the meta-GGA r²SCAN unless it's under another method's name. The cell has 64 sites, on the measured lattice (at 298 K, doi:10.1107/S0021889875010965), with a shifted 2×2×2 k-mesh, a cutoff of 500 eV and the PAW files Ge_d, O_GW_new and Sb_GW. Its charge has a uniform background, and its forces no correction for that. Each run began with a rough one in PBEsol, from neutral atoms, whose mismatch in charge can set off a BRMIX warning there. The form and spin that it starts from were the lowest at this charge in HSE06, in a search of many sites, shapes and spins in our DFT code, on an earlier build, in which this charge is stable for some Fermi levels. That leaves out states whose carrier spreads into the host's bands. Such a search misses a lower form in about 4% of cases. r²SCAN relaxed that start, and moved the light atom (O#1) by ±0.02 Å along three axes. The other force constants began as the perfect supercell's in r²SCAN, with guessed springs for new bonds. Those that a local mode needs were then calculated, by further moves along it, until at least 95% of it lay along calculated moves. That analysis is by our own code. To compare methods, r²SCAN, the screened hybrid HSE06 and the GGAs PBEsol and RPBE were each set to relax the defect in a cell of 64 sites with one k-point, and to move it there along the highest of those modes, up to three (only the highest of a degenerate set), allowing for a small change in their shape. All keep that one lattice. Each method's own would change its values. There is no dispersion term, spin–orbit coupling, temperature or zero-point expansion of the lattice.", "lab_check": "For modes of heavier atoms, r²SCAN passed a check against 45 measured lines in semiconductors, with none in an oxide. It found no mode for one. Its harmonic values of the rest were 2.0% off on average and 9% at worst, and its changes between defects in one host were 8% off, with the right sign in 269 of the 270 that were over 3%. HSE06 was about 2% off, and PBEsol and RPBE 3 to 4% too low. Over both H and heavier atoms, 45 isotope shifts were 4.6% off. Most of the measured lines were read in abstracts, reviews and tables, and no mode in a gap of the host's bands was among them.", "known_error": "No larger cell was tried in this host. In silicon, a cell of this size with this k-mesh mostly gave wavenumbers up to 3% lower than one of 216 sites, and another structure for H beside Pt or Ag. Harder PAW files at 950 eV changed 115 defects' modes by 0.5% on average and 7% at most. Moving every atom changed three defects' by at most 0.2%. A mode near a band's edge can count as local in one cell and not in another, and one can be missed if it's weakly localised, above all in a gap, or if it lies mostly on a displaced neighbour. Under 1,000 cm⁻¹ HSE06's values, which come from its forces, are now and then rough. ", "definitions": "A local mode here lies outside the perfect crystal's phonon bands (over 1% above their top, or in a gap and 2.5% clear of them), and has at least 30% of its kinetic energy on the light atoms and their neighbours. The defect's other atoms may have modes of their own, which are given apart, and only where they were calculated and lie over 2% above the bands. The point group is that of the atoms within about 3 Å of the defect, to 0.05 Å. Modes that it makes degenerate are given as one, at their mean, since the cell's shape and its k-points can split them, and can lower the point group too. Wavenumbers are harmonic unless they're called anharmonic, and are for each element's commonest isotope. Whether a mode shows in infrared absorption or Raman scattering isn't calculated. A light atom's force constants and own wavenumbers are with every other atom held, along its three principal axes, and aren't lines of a spectrum. Its quartiles are those of the wavenumbers among which its kinetic energy along that axis is shared once all atoms move. Inside the host's bands these are rough, since they rest mostly on the perfect crystal's force constants, and are no sharp lines. A small v is a vacancy.", "structure_in_r²SCAN": {"shape": "One Sb lies on a 4-fold site of Ge, with 4 Ge at 2.57 to 2.62 Å and 1 O at 2.86 Å. One O lies between the sites, with 2 Ge at 1.77 to 1.78 Å. Those two atoms are 2.86 Å apart. Of the host's other atoms, these have drawn apart: Ge–Ge from 2.45 to 3.26 Å.", "point_group": "C1", "atoms_Å": {"O#1": "0.000 0.000 0.000", "Ge#2": "0.476 1.543 0.736", "Ge#3": "-1.334 -0.471 -1.086", "Sb#4": "1.870 -0.104 2.164"}, "largest_force_left_eV/Å": 0.008}, "electrons_in_r²SCAN": {"net_spin_μB": 0, "least_gap_within_one_spin_at_the_k_point_eV": 0.83, "energies_of_other_net_spins_above_it_unrelaxed_with_64_sites_and_one_k_point_eV": {"2 μB": 0.95}}, "top_of_the_host's_phonon_bands_in_r²SCAN": "297 cm⁻¹, from the force constants of a perfect cell of 216 sites.", "local_modes": [{"r²SCAN_wavenumber_cm⁻¹": 836, "degeneracy": 1, "lies": "182% above the host's phonon bands", "motion": "O#1 moves to and fro between Ge#2 and Ge#3, lengthening one distance as it shortens the other: an asymmetric stretch.", "shares_of_its_kinetic_energy": {"O#1": 0.91, "Ge#2": 0.05, "Ge#3": 0.04}, "moves_for_a_longest_of_1": {"O#1": "-0.55 -0.62 -0.55", "Ge#2": "0.03 0.09 0.04", "Ge#3": "0.07 0.03 0.06"}, "changes_of_bonds_with_those_moves": {"O#1–Ge#2": 1.03, "O#1–Ge#3": -1.01}, "direction_of_O#1's_move": "3° from a ⟨111⟩ direction", "isotopes_in_r²SCAN": [{"change": "¹⁸O in place of ¹⁶O at O#1", "wavenumber_cm⁻¹": 793, "shift_cm⁻¹": -43.5}], "by_method_with_64_sites_and_one_k_point_cm⁻¹": {"r²SCAN": 833, "HSE06": 858, "PBEsol": 782, "RPBE": 762}, "methods'_range_as_%_of_their_mean": 11.8}, {"r²SCAN_wavenumber_cm⁻¹": 442, "degeneracy": 1, "lies": "49% above the host's phonon bands", "shares_of_its_kinetic_energy": {"O#1": 0.57, "Ge#2": 0.21, "Ge#3": 0.21}, "moves_for_a_longest_of_1": {"O#1": "0.62 -0.75 0.25", "Ge#2": "0.04 0.26 0.10", "Ge#3": "-0.22 -0.04 -0.17"}, "changes_of_bonds_with_those_moves": {"O#1–Ge#2": 0.66, "O#1–Ge#3": 0.7}, "direction_of_O#1's_move": "15° from a ⟨110⟩ direction", "isotopes_in_r²SCAN": [{"change": "¹⁸O in place of ¹⁶O at O#1", "wavenumber_cm⁻¹": 428, "shift_cm⁻¹": -14.0}], "by_method_with_64_sites_and_one_k_point_cm⁻¹": {"r²SCAN": 439, "HSE06": 436, "PBEsol": 428, "RPBE": 429}, "methods'_range_as_%_of_their_mean": 2.6}], "light_atoms_in_r²SCAN": [{"atom": "O#1", "neighbours_Å": {"Ge#2": 1.775, "Ge#3": 1.783}, "angle_between_them_°": 133, "principal_axes": [{"axis": "-0.55 -0.62 -0.55", "force_constant_eV/Å²": 37.5, "own_wavenumber_cm⁻¹": 799, "quartiles_cm⁻¹": [840, 840, 840]}, {"axis": "0.61 -0.76 0.24", "force_constant_eV/Å²": 7.41, "own_wavenumber_cm⁻¹": 355, "quartiles_cm⁻¹": [190, 440, 440]}, {"axis": "0.57 0.20 -0.80", "force_constant_eV/Å²": 0.66, "own_wavenumber_cm⁻¹": 106, "quartiles_cm⁻¹": [10, 110, 120]}]}], "bonds_by_method_with_64_sites_and_one_k_point_Å": {"mean from O#1 to Ge#2 and Ge#3": {"r²SCAN": 1.779, "HSE06": 1.766, "PBEsol": 1.789, "RPBE": 1.803}}, "host_crystal": {"primitive_cell_Å": ["0.0000 2.8289 -2.8289", "-2.8285 -2.8288 0.0000", "0.0000 2.8289 2.8289"], "supercell_matrices": {"64 sites": [[2, 4, 2], [2, 0, 2], [2, 0, -2]]}}, "run_times": ["r²SCAN relaxation, force constants and local modes, in VASP, in the small cell, on a 2×2×2 k-mesh (65 atoms): 8,410 s on 32 vCPUs (AMD EPYC).", "r²SCAN relaxation and displacements, in VASP, in the small cell (65 atoms): 1,564 s on 16 vCPUs (AMD EPYC).", "HSE06 relaxation and displacements, in VASP, in the small cell (65 atoms): 6,041 s on 32 vCPUs (AMD EPYC).", "PBEsol relaxation and displacements, in VASP, in the small cell (65 atoms): 895 s on 16 vCPUs (Intel Xeon).", "RPBE relaxation and displacements, in VASP, in the small cell (65 atoms): 786 s on 16 vCPUs (AMD EPYC).", "r²SCAN single point at another spin, in VASP, in the small cell (65 atoms): 215 s on 32 vCPUs (Intel Xeon)."]}